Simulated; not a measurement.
{"formula": "Ca6Al2N", "space_group": "I4/mmm", "property": "electric field gradients and quadrupole couplings", "method": {"name": "r²SCAN", "program": "dft", "known_error": "In our tests on 74 crystals, none a known magnet or with a U, 83 quadrupole couplings lay typically 10% from the measured ones, but small ones can be far off, and in four salts with nearly degenerate d orbitals Fe's Mössbauer splittings were mostly 1.6 to 3 times too large."}, "notes": ["The gradients are for atoms at rest. Vzz is the tensor's principal value of largest size. A coupling is the size of eQVzz/h, for the isotope's tabulated quadrupole moment Q (Stone, IAEA, INDC(NDS)-0833, 2021). A site's number counts its element's sites in the structure's order.", "The gradients are those of the magnetic state, whose order, uneven filling of the orbitals or slight distortion can give a site a gradient or an asymmetry that the structure's symmetry forbids. Where it makes a site's atoms differ, the largest is given. An NQR line leaves out the hyperfine field of that order, which would split it.", "The remaining notes are on the crystal's structure and ground state.", "r²SCAN can give a metal moments that are too large, or that the real one lacks, and can choose the wrong order."], "caution": "Some of these results are doubtful; see the notes after them.", "values": {"sites": {"Ca1": {"Vzz_1e21_V_per_m2": -2.84, "asymmetry": 0.0, "isotope": "43Ca", "quadrupole_coupling_size_MHz": 2.8, "highest_NQR_line_MHz": 0.6}, "Ca2": {"Vzz_1e21_V_per_m2": -3.03, "asymmetry": 0.09, "isotope": "43Ca", "quadrupole_coupling_size_MHz": 2.99, "highest_NQR_line_MHz": 0.639}, "Al": {"Vzz_1e21_V_per_m2": -0.47, "asymmetry": 0.0, "Vzz_axis": "along c", "isotope": "27Al", "quadrupole_coupling_size_MHz": 1.68, "highest_NQR_line_MHz": 0.505}, "N": {"Vzz_1e21_V_per_m2": 0.14, "asymmetry": 0.0, "isotope": "14N", "quadrupole_coupling_size_MHz": 0.071, "highest_NQR_line_MHz": 0.053}}}, "structure": {"cell": {"a": 6.997, "c": 10.059}, "sites": [["Ca", "4e", 0, 0, 0.2364], ["Ca", "8h", 0.2389, 0.2389, 0], ["Al", "4d", 0, 0.5, 0.25], ["N", "2a", 0, 0, 0]], "relaxed_in": "r²SCAN", "starting_structure": "a calculated one from the Alexandria database"}, "ground_state": {"method": "r²SCAN", "program": "dft", "energy_above_hull_meV_per_atom": 6, "magnetic_order": "ferromagnetic", "kind_of_order_is_decided_in_this_method": false}, "notes_on_the_results": {"notes": ["By Löwdin's projections, Al's p orbital along the axis of Vzz holds 0.96 electrons, and the two across it 0.92 each on average. These counts move charge from anions to cations, so they compare only between sites with like neighbours, and to about 0.03 electron. In our tests an imbalance of under 0.2 electron followed the gradient poorly.", "At Ca1, Ca2 and N, a coarser mesh of k-points may change the gradient by up to a quarter, or by 0.04 × 10²¹ V/m² where it is small."]}, "run_times": {"this_property": ["r²SCAN single point with electric field gradients, 2 runs (9 atoms, spin-polarised): 19 s (9×9×9 k-mesh) and 47 s (1,600 k-points) on 16 vCPUs (AMD EPYC).", "r²SCAN single point (9 atoms, 7×7×7 k-mesh, spin-polarised): 48 s on 4 vCPUs (AMD EPYC).", "Together these used 21 vCPU-minutes."]}}